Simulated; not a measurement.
{"formula": "BaZnGa3", "space_group": "I4mm", "property": "relaxed structure and formation energy", "method": {"name": "r²SCAN", "program": "dft", "known_error": "On alloys and other crystals with few anions or none in our tests, it missed measured formation enthalpies by 0.05 eV per atom and volumes by 1.5% on average. Its competing phases and elements may have used any of our builds. Put on one zero, their energies agreed within 0.13 meV per atom in nine of ten, but about one magnetic run in fifty ended in another state."}, "notes": ["A learned potential took the relaxation's first steps, and DFT finished it. No distortion of lower symmetry was looked for, except any that an order of spins or orbitals brings, so the crystal may be unstable against one.", "The hull is built from a list of measured and predicted phases of these elements, in the same method. Most of those were relaxed by a learned potential and then loosely by DFT, which in a few left the potential's cell as it was.", "The states at the Fermi level are averaged over about 0.1 eV.", "A label such as Ga1 counts that element's sites, in the structure's order.", "The formation energy is relative to bcc Ba, hcp Zn and α-Ga.", "Our list of phases has no other structure of this formula, so none was compared."], "values": {"formation_energy_eV_per_atom": -0.447, "energy_above_hull_meV_per_atom": 13, "cohesive_energy_eV_per_atom": 2.85, "band_gap_eV": 0.0, "states_at_fermi_level_per_eV_per_atom": 0.39, "unenhanced_sommerfeld_coefficient_mJ_per_K2_per_mol_of_atoms": 0.91, "density_g_per_cm3": 6.19, "volume_Å3_per_atom": 22.09, "magnetic_order": "none", "dimensions_of_bonding": 3, "is_polar": true, "nearest_neighbours_Å": {"Zn–Ga": 2.63, "Ba–Ga": 3.44}, "neighbours": {"Ba": "12 Ga (4 at 3.44, 4 at 3.51 and 4 at 3.57 Å) and 4 Zn at 3.44 Å", "Zn": "5 Ga at 2.63 Å and 4 Ba at 3.44 Å", "Ga1": "1 Zn at 2.63 Å, 4 Ga at 2.68 Å and 4 Ba at 3.44 Å", "Ga2": "2 Zn at 2.63 Å, 6 Ga (2 at 2.68 and 4 at 3.18 Å) and 4 Ba (2 at 3.51 and 2 at 3.57 Å) [distorted cuboctahedron]"}, "lowest_mixture_of_other_formulas": [{"formula": "BaGa4", "space_group": "I4/mmm", "share_of_atoms": 0.577, "formation_energy_eV_per_atom": -0.509, "structure_is_from": "the Materials Project"}, {"formula": "BaZn13", "space_group": "Fm-3c", "share_of_atoms": 0.215, "formation_energy_eV_per_atom": -0.216, "structure_is_from": "the Materials Project"}, {"formula": "BaGa2", "space_group": "P6/mmm", "share_of_atoms": 0.208, "formation_energy_eV_per_atom": -0.577, "structure_is_from": "the Materials Project"}], "energy_above_that_mixture_meV_per_atom": 13}, "structure": {"cell": {"a": 4.494, "c": 10.939}, "sites": [["Ba", "2a", 0, 0, 0], ["Zn", "2a", 0, 0, 0.3791], ["Ga", "2a", 0, 0, 0.6198], ["Ga", "4b", 0, 0.5, 0.2537]], "relaxed_in": "r²SCAN", "before_relaxation": {"source": "a guess, made by putting other elements into another crystal's structure, and relaxing or resizing it with learned potentials", "space_group": "I4mm", "cell": {"a": 4.466, "c": 11.032}, "sites": [["Ba", "2a", 0, 0, 0], ["Zn", "2a", 0, 0, 0.3811], ["Ga", "2a", 0, 0, 0.6204], ["Ga", "4b", 0, 0.5, 0.2542]]}}, "notes_on_the_results": {"notes": ["The relaxed crystal is itself among the listed phases, one built by analogy with a form of BaZnIn₃.", "No moments survive from a start with parallel spins."]}, "run_times": {"relaxation_and_ground_state": ["The learned potential PET-MAD, first guess at the structure, which DFT may not use (5 atoms): 13 s on 4 vCPUs (AMD EPYC).", "r²SCAN single point, 4 runs (5 atoms): from 7 s (75 k-points, spin-polarised) to 14 s (864 k-points) on 4 vCPUs, summing to 37 s.", "r²SCAN relaxation (5 atoms, 400 k-points, 4 steps): 10 s on 4 vCPUs (AMD EPYC).", "r²SCAN relaxation (5 atoms, 864 k-points, 4 steps): 7 s on 16 vCPUs (AMD EPYC).", "r²SCAN single point with band energies (5 atoms, 400 k-points, bands at 184 k-points): 20 s on 4 vCPUs (AMD EPYC).", "Together these used 7.2 vCPU-minutes."]}}